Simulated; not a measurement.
{"formula": "FeVTe3", "space_group": "P2_1/m", "property": "Bader charges", "method": {"name": "r²SCAN+rVV10, with Bader's analysis of the density", "program": "our DFT code", "known_error": "In our tests on over 100 crystals, our DFT code's and VASP's mean charges of an element differed by 0.01 e in the median, and by about 0.3 e at most, in perchlorates, where our DFT code's match a calculation with all the electrons."}, "notes": ["Sites are numbered by element in the order of the structure's list, and are given only where an element's atoms differ by 0.05 e or more.", "A Bader charge is not an oxidation state: in a salt it's usually smaller, and in an alloy it also counts how the atoms share the space.", "Our own script averages the atoms' charges, and gives any maximum of the density on a bond between two like atoms of a non-metal or metalloid to those atoms.", "Electrons between the atoms, as in an electride, count as an atom's unless the density has a maximum there.", "The values leave out spin–orbit coupling.", "The remaining notes are on the crystal's structure and ground state.", "r²SCAN+rVV10 can give a metal moments that are too large, or that the real one lacks, and can choose the wrong order."], "caution": "The crystal's structure or ground state is in some doubt; see the notes after the results.", "structure": {"cell": {"a": 7.577, "b": 3.665, "c": 10.284, "beta": 115.09}, "sites": [["Fe", "2e", 0.0417, 0.25, 0.4079], ["V", "2e", 0.9601, 0.25, 0.8078], ["Te", "2e", 0.2268, 0.25, 0.6851], ["Te", "2e", 0.3185, 0.25, 0.3357], ["Te", "2e", 0.7922, 0.25, -0.0001]], "relaxed_in": "r²SCAN+rVV10", "starting_structure": "a calculated one from the Alexandria database"}, "values": {"mean_charges_e": {"Fe": 0.47, "V": 1.12, "Te": -0.53}, "charges_of_unlike_sites_e": {"Te1": -0.5, "Te2": -0.51, "Te3": -0.57}, "mean_basin_volumes_Å3": {"Fe": 13.6, "V": 11.4, "Te": 34.8}}, "ground_state": {"method": "r²SCAN+rVV10", "program": "our DFT code", "energy_above_hull_meV_per_atom": 65, "magnetic_order": "antiferromagnetic"}, "notes_on_the_results": {"notes": ["The remaining notes are on the crystal's structure and ground state.", "The ground state's bands, in r²SCAN+rVV10, touch or overlap only slightly, and that functional can close a real gap."]}, "run_times": {"this_property": ["Our DFT code, r²SCAN+rVV10 single point with Bader charges (20 atoms, 192 k-points, spin-polarised): 1.7 min on 16 vCPUs (AMD EPYC)."]}}